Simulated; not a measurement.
{"series": "added F (1/8 for each (1×1) cell), on bare B2 (110) faces of the class: metal", "what_changes": "the material, and with it the slab's cell and thickness", "about": "These values are gathered from the members' own records, and the series may have further members that aren't given here. A pair of members is compared in the methods that have both. The methods disagree on it if two put it in opposite orders, each by more than any stated margin, and it's otherwise too close to tell if one is within that margin. Signs are counted likewise. A percentage is null where the mean size is within the margin. Agreement between methods doesn't show that they're right.", "quantities": [{"quantity": "the mean energy of 1/2 F₂(g) → F(surface), in eV", "methods_and_checks": ["r²SCAN+rVV10, on the lowest structures that a search on learned potentials and DFT's relaxations found. A mean or a change counts from the starting surface. RPBE and rev-vdW-DF2 are single points on the r²SCAN+rVV10 structures and lattice, and of those only rev-vdW-DF2 has dispersion. The cell keeps the untreated lattice, so a modified layer can be strained. Energies have no zero-point, thermal or spin–orbit terms, and none is a barrier. Against measurements, r²SCAN+rVV10 overbound atoms on metals by a mean 12% of their bonds (28% for halogens), where RPBE erred by 5%, and its shifts of levels were off by 38%. Both missed our marks."], "members": [{"member": "bare NiAl(110), at 1.1 per nm²", "note": "The added atoms lie on the surface, and break none of its back bonds.", "r²SCAN+rVV10": -3.8, "RPBE": -3.42, "rev-vdW-DF2": -3.68}, {"member": "bare RuAl(110), at 1.0 per nm²", "note": "The added atoms lie on the surface, and break none of its back bonds. Its own record lists a doubt.", "r²SCAN+rVV10": -3.77, "RPBE": -3.11, "rev-vdW-DF2": -3.51}], "agreement": {"margin": 0.03, "all methods": {"on_each_member's_sign": {"agree": 2, "disagree": 0}, "on_each_pair's_order": {"agree": 0, "disagree": 0, "too_close_to_tell": 1}}, "RPBE against r²SCAN+rVV10": {"on_each_member's_sign": {"agree": 2, "disagree": 0}, "on_each_pair's_order": {"agree": 0, "disagree": 0, "too_close_to_tell": 1}, "mean_difference": 0.52, "mean_absolute_difference_as_percent_of_the_mean_size": 13.7, "mean_absolute_difference_in_changes_between_members_as_percent_of_their_mean_size": null}, "rev-vdW-DF2 against r²SCAN+rVV10": {"on_each_member's_sign": {"agree": 2, "disagree": 0}, "on_each_pair's_order": {"agree": 0, "disagree": 0, "too_close_to_tell": 1}, "mean_difference": 0.19, "mean_absolute_difference_as_percent_of_the_mean_size": 5.0, "mean_absolute_difference_in_changes_between_members_as_percent_of_their_mean_size": null}}}, {"quantity": "the change of the work function, in eV", "methods_and_checks": ["r²SCAN+rVV10, on the lowest structures that a search on learned potentials and DFT's relaxations found. A mean or a change counts from the starting surface. RPBE and rev-vdW-DF2 are single points on the r²SCAN+rVV10 structures and lattice, and of those only rev-vdW-DF2 has dispersion. The cell keeps the untreated lattice, so a modified layer can be strained. Energies have no zero-point, thermal or spin–orbit terms, and none is a barrier. Against measurements, r²SCAN+rVV10 overbound atoms on metals by a mean 12% of their bonds (28% for halogens), where RPBE erred by 5%, and its shifts of levels were off by 38%. Both missed our marks."], "members": [{"member": "bare NiAl(110), at 1.1 per nm²", "r²SCAN+rVV10": 0.48, "RPBE": 0.47, "rev-vdW-DF2": 0.48}, {"member": "bare RuAl(110), at 1.0 per nm²", "note": "Its own record lists a doubt.", "r²SCAN+rVV10": 0.13, "RPBE": 0.13, "rev-vdW-DF2": 0.14}], "agreement": {"margin": 0.03, "all methods": {"on_each_member's_sign": {"agree": 2, "disagree": 0}, "on_each_pair's_order": {"agree": 1, "disagree": 0}}, "RPBE against r²SCAN+rVV10": {"on_each_member's_sign": {"agree": 2, "disagree": 0}, "on_each_pair's_order": {"agree": 1, "disagree": 0}, "mean_difference": -0.005, "mean_absolute_difference_as_percent_of_the_mean_size": 1.6, "mean_absolute_difference_in_changes_between_members_as_percent_of_their_mean_size": 2.9}, "rev-vdW-DF2 against r²SCAN+rVV10": {"on_each_member's_sign": {"agree": 2, "disagree": 0}, "on_each_pair's_order": {"agree": 1, "disagree": 0}, "mean_difference": 0.005, "mean_absolute_difference_as_percent_of_the_mean_size": 1.6, "mean_absolute_difference_in_changes_between_members_as_percent_of_their_mean_size": 2.9}}}]}